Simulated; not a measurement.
{"formula": "CaPt7Sb2P2", "space_group": "I4/mmm", "property": "Bader charges", "method": {"name": "r²SCAN, with Bader's analysis of the density", "program": "our DFT code", "known_error": "In our tests on over 100 crystals, our DFT code's and VASP's mean charges of an element differed by 0.01 e in the median, and by about 0.3 e at most, in perchlorates, where our DFT code's match a calculation with all the electrons."}, "notes": ["Sites are numbered by element in the order of the structure's list, and are given only where an element's atoms differ by 0.05 e or more.", "A Bader charge is not an oxidation state: in a salt it's usually smaller, and in an alloy it also counts how the atoms share the space.", "Our own script averages the atoms' charges, and gives any maximum of the density on a bond between two like atoms of a non-metal or metalloid to those atoms.", "Electrons between the atoms, as in an electride, count as an atom's unless the density has a maximum there.", "The values leave out spin–orbit coupling."], "values": {"mean_charges_e": {"Ca": 1.34, "Pt": -0.48, "Sb": 0.66, "P": 0.35}, "charges_of_unlike_sites_e": {"Pt1": -0.63, "Pt2": -0.69, "Pt3": -0.34}, "mean_basin_volumes_Å3": {"Ca": 10.5, "Pt": 20.3, "Sb": 22.4, "P": 14.5}}, "structure": {"cell": {"a": 3.927, "c": 29.393}, "sites": [["Ca", "2a", 0, 0, 0], ["Pt", "2b", 0, 0, 0.5], ["Pt", "4e", 0, 0, 0.303], ["Pt", "8g", 0, 0.5, 0.0756], ["Sb", "4e", 0, 0, 0.2114], ["P", "4e", 0, 0, 0.3815]], "relaxed_in": "r²SCAN", "starting_structure": "a calculated one from the Alexandria database"}, "ground_state": {"method": "r²SCAN", "program": "our DFT code", "energy_above_hull_meV_per_atom": 65, "magnetic_order": "none"}, "run_times": {"this_property": ["Our DFT code, r²SCAN single point with Bader charges (12 atoms, 400 k-points): 34 s on 4 vCPUs (AMD EPYC)."]}}